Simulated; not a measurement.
{"formula": "Ba2BiSbO6", "space_group": "C2/m", "property": "electronic permittivity and Born charges", "method": {"name": "HSE06 perturbation theory, with the ions held, on the structure from r²SCAN", "program": "dft", "known_error": "In our tests of HSE06 on 19 crystals without moments, the electronic permittivity was typically 2% from the measured one, and at worst 35% too low."}, "notes": ["The indices and the reflectance, at normal incidence, hold well below the gap and above the vibrations, and the polarisability is by Clausius and Mossotti's relation. A single permittivity is a mean over directions, and the single index and the reflectance follow from the mean electronic permittivity. The principal indices are listed lowest first, and the birefringence is their spread.", "Tensors have x along a and y in the plane of a and b, and a Born tensor is that of the atom at its site's listed position, with a row for each direction of the field. An element's sites are numbered in the structure's order.", "The structure's stability wasn't tested in HSE06.", "The values leave out spin–orbit coupling.", "The remaining notes are on the crystal's structure and ground state.", "With spin–orbit coupling a gap in r²SCAN is usually too narrow, so it needn't be nearer the real one than the gap without."], "structure": {"cell": {"a": 10.466, "b": 6.041, "c": 6.094, "beta": 125.32}, "sites": [["Ba", "4i", 0.2489, 0, 0.7459], ["Bi", "2a", 0, 0, 0], ["Sb", "2d", 0, 0.5, 0.5], ["O", "4i", 0.2692, 0, 0.2142], ["O", "8j", 0.0293, 0.2667, 0.2998]], "relaxed_in": "r²SCAN", "starting_structure": "a measured one from the Crystallography Open Database"}, "values": {"electronic_permittivity": 4.65, "refractive_index": 2.16, "principal_refractive_indices": [2.148, 2.149, 2.172], "birefringence": 0.024, "reflectance_below_the_gap": 0.134, "electronic_polarisability_Å3_per_formula_unit": 20.6, "electronic_permittivity_tensor": [[4.63, 0, -0.03], [0, 4.61, 0], [-0.03, 0, 4.7]], "born_charges_e": [{"site": "Ba", "mean": 2.75, "tensor": [[2.72, 0, -0.09], [0, 2.72, 0], [-0.06, 0, 2.8]]}, {"site": "Bi", "mean": 4.9, "tensor": [[4.88, 0, -0.22], [0, 4.76, 0], [0.15, 0, 5.05]]}, {"site": "Sb", "mean": 5.83, "tensor": [[5.84, 0, 0.5], [0, 5.88, 0], [-0.49, 0, 5.76]]}, {"site": "O1", "mean": -2.71, "tensor": [[-3.43, 0, -1.13], [0, -1.85, 0], [-1.08, 0, -2.84]]}, {"site": "O2", "mean": -2.7, "tensor": [[-2.32, 0.72, 0.54], [0.7, -3.1, -0.97], [0.65, -0.94, -2.68]]}]}, "ground_state": {"method": "r²SCAN", "program": "dft", "energy_above_hull_meV_per_atom": 0, "magnetic_order": "none"}, "notes_on_the_results": {"notes": ["The remaining notes are on the crystal's structure and ground state.", "Without spin–orbit coupling, a wide gap in r²SCAN of an oxide of Bi is typically within about 10% of the measured edge of absorption."]}, "run_times": {"this_property": ["HSE06 single point (10 atoms, 16 k-points): 14 s on 16 vCPUs (AMD EPYC).", "HSE06 DFPT permittivity and Born charges with their ground state (10 atoms, 16 k-points, 144-point k-mesh for the field's response in a reduced basis, 2×2×2 k-mesh for the exact exchange in that response): 26 min on 16 vCPUs (AMD EPYC).", "Together these used 7.1 vCPU-hours."]}}